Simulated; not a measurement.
{"formula": "AcScTeO6", "space_group": "P312", "property": "electric field gradients and quadrupole couplings", "method": {"name": "r²SCAN", "program": "dft", "known_error": "In our tests on 74 crystals, 83 quadrupole couplings of various elements lay typically 10% from the measured ones, and within 25% four times in five, though small ones can be far off."}, "notes": ["The gradients are for atoms at rest. Vzz is the tensor's principal value of largest size. A coupling is the size of eQVzz/h, for the isotope's tabulated quadrupole moment Q (Stone, IAEA, INDC(NDS)-0833, 2021).", "Spin–orbit coupling is left out, which can move the gradients at and beside Te. In our tests it moved some heavy elements' by next to nothing, and Bi's in Bi₂Se₃ by over half.", "We haven't compared a gradient at Ac with measurement, so the known error doesn't cover it.", "The remaining notes are on the crystal's structure and ground state.", "The gap in r²SCAN is typically 20 to 30% too narrow, by our tests."], "structure": {"cell": {"a": 5.372, "c": 5.314}, "sites": [["Sc", "1a", 0, 0, 0], ["Ac", "1d", "1/3", "2/3", 0.5], ["Te", "1e", "2/3", "1/3", 0], ["O", "6l", 0.3576, 0.0529, 0.7934]], "relaxed_in": "r²SCAN", "starting_structure": "a calculated one from the Alexandria database"}, "values": {"sites": {"Sc": {"Vzz_1e21_V_per_m2": 2.53, "asymmetry": 0.0, "Vzz_axis": "along c", "isotope": "45Sc", "quadrupole_coupling_size_MHz": 13.5, "highest_NQR_line_MHz": 2.89}, "Ac": {"Vzz_1e21_V_per_m2": -18.3, "asymmetry": 0.0}, "Te": {"Vzz_1e21_V_per_m2": 0.66, "asymmetry": 0.0}, "O": {"Vzz_1e21_V_per_m2": 10.2, "asymmetry": 0.13, "isotope": "17O", "quadrupole_coupling_size_MHz": 6.3, "highest_NQR_line_MHz": 1.88}}}, "ground_state": {"method": "r²SCAN", "program": "dft", "energy_above_hull_meV_per_atom": 0, "magnetic_order": "none"}, "run_times": {"this_property": ["r²SCAN single point with electric field gradients (9 atoms, 7×7×7 k-mesh): 16 s on 4 vCPUs (Intel Xeon)."]}}